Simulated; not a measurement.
{"formula": "La3ScIr8", "space_group": "R3m", "property": "relaxed structure and formation energy", "method": {"name": "r²SCAN", "program": "dft", "known_error": "On alloys and other crystals with few anions or none in our tests, it missed measured formation enthalpies by 0.05 eV per atom and volumes by 1.5% on average. Its competing phases and elements may have used any of our builds. Put on one zero, their energies agreed within 0.13 meV per atom in nine of ten, but about one magnetic run in fifty ended in another state."}, "notes": ["A learned potential took the relaxation's first steps, and DFT finished it. No distortion of lower symmetry was looked for, except any that an order of spins or orbitals brings, so the crystal may be unstable against one.", "The values with spin–orbit coupling rest on a further run, with no atom moved. All the others leave it out.", "The hull is built from a list of measured and predicted phases of these elements, in the same method. Most of those were relaxed by a learned potential and then loosely by DFT, which in a few left the potential's cell as it was.", "In our tests the cohesive energies of 22 transition metals missed by 0.4 eV per atom on average, and a compound carries its elements' errors in proportion.", "The states at the Fermi level are averaged over about 0.1 eV.", "A label such as La1 counts that element's sites, in the structure's order.", "The formation energy is relative to double hcp La, hcp Sc (ferromagnetic in r²SCAN, unlike the real metal; the moments lower that metal by about 40 meV per Sc atom) and fcc Ir.", "Our list of phases has no other structure of this formula, so none was compared."], "caution": "Some of these results are doubtful; see the notes after them.", "values": {"formation_energy_eV_per_atom": -0.751, "energy_above_hull_meV_per_atom": 47, "cohesive_energy_eV_per_atom": 6.82, "band_gap_eV": 0.0, "states_at_fermi_level_per_eV_per_atom": 0.4, "unenhanced_sommerfeld_coefficient_mJ_per_K2_per_mol_of_atoms": 0.94, "density_g_per_cm3": 14.97, "volume_Å3_per_atom": 18.49, "magnetic_order": "none", "formation_energy_with_spin_orbit_eV_per_atom": -0.752, "band_gap_with_spin_orbit_eV": 0.0, "states_at_fermi_level_with_spin_orbit_per_eV_per_atom": 0.62, "dimensions_of_bonding": 3, "is_polar": true, "nearest_neighbours_Å": {"Ir–Ir": 2.64, "Sc–Ir": 3.07, "La–Ir": 3.09}, "neighbours": {"La1": "12 Ir (3 at 3.09, 6 at 3.14 and 3 at 3.16 Å), 3 Sc at 3.28 Å and 1 La at 3.32 Å", "La2": "12 Ir (3 at 3.16, 6 at 3.19 and 3 at 3.22 Å) and 4 La at 3.32 Å", "La3": "12 Ir (9 at 3.17 and 3 at 3.26 Å), 1 Sc at 3.30 Å and 3 La at 3.32 Å", "Sc": "12 Ir (3 at 3.07 and 9 at 3.15 Å) and 4 La (3 at 3.28 and 1 at 3.30 Å)", "Ir1": "6 Ir (3 at 2.64 and 3 at 2.66 Å), 3 Sc at 3.15 Å and 3 La at 3.16 Å [icosahedron]", "Ir2": "6 Ir (3 at 2.74 and 3 at 2.75 Å) and 6 La (3 at 3.16 and 3 at 3.17 Å) [icosahedron]", "Ir3": "6 Ir at 2.64 to 2.75 Å, 4 La (1 at 3.09, 2 at 3.17 and 1 at 3.22 Å) and 2 Sc at 3.15 Å [icosahedron]", "Ir4": "6 Ir at 2.66 to 2.74 Å, 1 Sc at 3.07 Å and 5 La (2 at 3.14, 2 at 3.19 and 1 at 3.26 Å) [icosahedron]"}, "lowest_mixture_of_other_formulas": [{"formula": "LaIr2", "space_group": "Fd-3m", "share_of_atoms": 0.75, "formation_energy_eV_per_atom": -0.781, "structure_is_from": "the Materials Project"}, {"formula": "ScIr2", "space_group": "P6_3/mmc", "share_of_atoms": 0.25, "formation_energy_eV_per_atom": -0.848, "structure_is_from": "OQMD"}], "energy_above_that_mixture_meV_per_atom": 47}, "structure": {"cell": {"a": 5.393, "c": 26.421}, "sites": [["La", "3a", 0, 0, 0], ["La", "3a", 0, 0, 0.1258], ["La", "3a", 0, 0, 0.5024], ["Sc", "3a", 0, 0, 0.6274], ["Ir", "3a", 0, 0, 0.3129], ["Ir", "3a", 0, 0, 0.8132], ["Ir", "9b", 0.1659, 0.8341, 0.8989], ["Ir", "9b", 0.1679, 0.8321, 0.3944]], "relaxed_in": "r²SCAN", "before_relaxation": {"source": "a calculated one from the Alexandria database", "space_group": "R3m", "cell": {"a": 5.422, "c": 26.533}, "sites": [["La", "3a", 0, 0, 0], ["La", "3a", 0, 0, 0.1257], ["La", "3a", 0, 0, 0.5024], ["Sc", "3a", 0, 0, 0.6271], ["Ir", "3a", 0, 0, 0.313], ["Ir", "3a", 0, 0, 0.8132], ["Ir", "9b", 0.166, 0.834, 0.8987], ["Ir", "9b", 0.1678, 0.8322, 0.3946]]}}, "notes_on_the_results": {"notes": ["The ScIr₂ in the mixture lies 37 meV per atom below a measured form, which is in space group Fd-3m (COD 2310175).", "No lower state came from starting with parallel spins.", "Spin–orbit coupling's change in the states at the Fermi level is so large that it may come from a sharp peak in the density of states, and is then unreliable."]}, "run_times": {"relaxation_and_ground_state": ["The learned potential PET-MAD, first guess at the structure, which DFT may not use (12 atoms): 13 s on 4 vCPUs (AMD EPYC).", "r²SCAN single point, 5 runs (12 atoms): from 19 s (196 k-points, light settings) to 44 s (500 k-points) on 4 vCPUs (AMD EPYC), summing to 2.4 min.", "r²SCAN relaxation (12 atoms, 196 k-points, 5 steps): 11 s on 16 vCPUs (AMD EPYC).", "r²SCAN single point with band energies (12 atoms, 242 k-points, bands at 98 k-points): 18 s on 16 vCPUs (AMD EPYC).", "r²SCAN single point with density of states (12 atoms, 108 k-points, 864-point k-mesh for the density of states): 14 s on 16 vCPUs (AMD EPYC).", "r²SCAN+SOC single point with density of states (12 atoms, 108 k-points, 864-point k-mesh for the density of states): 54 s on 16 vCPUs (AMD EPYC).", "Together these used 36 vCPU-minutes."]}}